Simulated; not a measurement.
{"material": "amorphous Al₆₂Si₃₈ oxynitride with 50% N", "nominal_atomic_percent": {"Al": 26.36, "N": 28.74, "O": 28.74, "Si": 16.16}, "how_its_cells_were_made": "The learned potential PET-MAD-S 1.6 cooled 6 melts of about 100 atoms (starting temperature 3700 to 4000 K) at 82 to 88 K/ps, with its pressure corrected to DFT's, to 45% of their starting temperature, and then to 300 K in a few ps. VASP, in r²SCAN+rVV10 without spin, then relaxed each glass's atoms and volume at 0 K. Springs kept the hot anions from pairing. So fast a quench leaves more disorder than a real glass has, and the composition may really crystallise or unmix.", "cell": "Number 5 of 6. One cell's values scatter about the glass's.", "atoms_in_the_cell": {"Al": 27, "N": 29, "O": 29, "Si": 16}, "structure": {"method": "A learned potential's quench, last relaxed in r²SCAN+rVV10 by our DFT code.", "cubic_cell_side_angstrom": 10.406, "positions_angstrom": {"Al": [[1.02, 9.42, 0.83], [9.36, 4.96, 1.73], [8.86, 10.07, 3.12], [6.35, 3.26, 2.73], [3.75, 0.36, 1.29], [3.1, 9.4, 8.91], [8.35, 8.39, 8.51], [9.81, 0.57, 8.75], [1.69, 5.03, 6.27], [6.51, 4.9, 8.6], [3.07, 3.37, 2.03], [3.37, 4.3, 8.94], [2.18, 2.02, 5.35], [6.7, 0.59, 4.87], [9.69, 1.58, 5.51], [9.61, 5.53, 9.21], [6.02, 9.52, 10.22], [5.64, 8.89, 2.83], [4.45, 6.01, 2.2], [4.28, 0.99, 4.03], [1.38, 1.14, 2.85], [4.66, 8.19, 5.09], [0.47, 3.12, 0.39], [7.13, 1.07, 8.01], [5.68, 8.01, 7.84], [1.5, 5.7, 3.39], [4.41, 5.82, 6.6]], "N": [[8.14, 6.24, 4.68], [4.61, 8.48, 9.41], [5.53, 6.44, 0.75], [9.17, 3.46, 5.5], [1.9, 2.89, 9.18], [3.1, 5.81, 9.89], [2.44, 10.38, 0.05], [7.52, 5.13, 7.08], [9.75, 7.22, 8.65], [7.33, 7.98, 7.08], [1.83, 8.46, 7.95], [4.81, 4.33, 2.88], [4.03, 2.1, 0.53], [6.18, 0.84, 9.52], [3.58, 0.74, 8.31], [2.57, 5.34, 1.95], [5.32, 9.81, 4.36], [7.33, 8.26, 10.06], [1.55, 2.43, 1.63], [0.46, 9.92, 2.55], [8.31, 6.47, 1.81], [5.23, 6.21, 8.28], [0.29, 5.07, 0.32], [10.05, 4.17, 8.03], [1.35, 7.69, 0.3], [8.47, 0.5, 4.71], [3.21, 2.62, 3.94], [0.09, 1.41, 7.3], [6.8, 2.74, 0.97]], "O": [[8.36, 10.21, 8.18], [7.82, 4.05, 3.22], [3.29, 7.31, 5.89], [1.29, 9.0, 5.24], [5.23, 3.61, 9.14], [3.07, 0.3, 2.88], [7.77, 2.67, 7.84], [2.54, 5.02, 4.66], [7.38, 8.64, 2.95], [4.66, 7.47, 3.28], [5.99, 0.95, 6.6], [9.51, 1.78, 10.04], [8.37, 0.63, 1.74], [3.0, 5.05, 7.4], [5.22, 9.81, 1.4], [10.2, 5.05, 3.39], [9.52, 8.29, 3.8], [3.48, 0.87, 5.71], [4.65, 9.16, 6.84], [5.67, 6.79, 5.68], [9.33, 3.23, 1.43], [0.05, 9.6, 9.69], [7.78, 5.46, 9.84], [0.78, 1.45, 4.51], [1.6, 3.27, 6.42], [4.79, 4.3, 5.72], [1.51, 7.4, 3.23], [5.89, 1.85, 3.8], [0.85, 6.52, 6.12]], "Si": [[0.66, 8.06, 9.14], [8.79, 4.63, 4.36], [3.99, 4.05, 4.37], [1.77, 7.86, 6.35], [8.62, 3.85, 7.06], [4.51, 6.76, 9.78], [8.29, 7.29, 3.3], [8.37, 2.0, 0.92], [4.45, 0.39, 6.95], [0.74, 2.86, 7.82], [5.63, 2.28, 10.24], [2.87, 1.5, 9.67], [1.78, 6.03, 0.54], [7.23, 6.76, 0.47], [0.72, 8.67, 3.74], [7.31, 6.57, 6.17]]}}, "density": {"method": "The volume that VASP's r²SCAN+rVV10 gave after the learned potential's quench.", "known_error": "It was 4% from the measured density (root mean square) in 45 oxide glasses and dense films.", "g_per_cm3": 3.02}, "thermal_conductivity": {"method": "Calculated by the harmonic theory of Allen and Feldman, in r²SCAN+rVV10 without spin, by our plane-wave PAW DFT code. That relaxed the cell's atoms again at its volume, to 0.003 eV/Å, and found its force constants by perturbation theory, at 500 eV and Γ. They were interpolated to 4×4×4 wavevectors, with the long-ranged forces of the Born charges. A mode's diffusivity sums its couplings to the others by the heat flux, and we gave that sum's delta function a Gaussian's standard deviation of 1.6 meV, which is four spacings of the lower half of the modes. The modes have Bose–Einstein statistics, and the structure is frozen at every temperature. Anharmonicity, the long free paths of sound waves, any electrons' heat and a film's interfaces are left out.", "known_error": "It usually reads low, and it failed its check on films. For about 55 bulk oxide glasses at room temperature, it gave a median 0.8 of the measured value, and 0.65 to 1.1 for eight in ten. About a quarter of those were measured as diffusivities, which we multiplied by our own heat capacities. For 19 oxide and nitride films the median was 0.8 too, but that range was 0.5 to 1.6, and it predicted the changes between one laboratory's films no better than assuming none. In–Zn and In–Ga–Zn oxides read 0.45 to 0.75, and no oxide of Hf or Zr could be checked. Other temperatures are nearly unchecked, and the cold values can be much lower still, as Si₃N₄'s was at 100 K.", "cautions": ["Some of these results are doubtful; see the notes after them."], "at_300_k_w_per_m_k": 1.41, "along_x_y_and_z_at_300_k_w_per_m_k": [1.39, 1.33, 1.5], "by_temperature_w_per_m_k": {"100 K": 0.531, "150 K": 0.85, "200 K": 1.09, "250 K": 1.27, "300 K": 1.41, "400 K": 1.58, "500 K": 1.68, "600 K": 1.75}, "notes_on_the_results": {"cautions": ["In this cell, halving or doubling the Gaussian changes the value at 100 K by 13%."]}}, "dielectric_response": {"method": "Perturbation theory in r²SCAN+rVV10 by our DFT code, on a shifted 2×2×2 mesh, with the ions' part from the harmonic modes at Γ. One soft mode can dominate that part in a cell.", "known_error": "These weren't themselves checked against measurements. In 356 oxide cells both constants were a median 2% above those of a method in VASP, whose static constant erred by about 25% against measured oxides. That one was 1.6 to 1.8 times too high for five of nine films with much La or Zr, and only 0.4 to 0.6 of the four highest measured constants, those of Nb₂O₅, SrTa₂O₆, LaLuO₃ and a bismuth borate.", "electronic_dielectric_constant": 3.42, "static_dielectric_constant": 8.63, "mean_born_charges_e": {"Al": 2.75, "N": -2.3, "O": -1.99, "Si": 3.15}}, "run_times": ["r²SCAN+rVV10 relaxation, perturbation theory with a field and Allen–Feldman sums in our DFT code (101 atoms): 343 s on 16 vCPUs (AMD EPYC)."]}